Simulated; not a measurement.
{"formula": "BaZn2P2", "space_group": "P-3m1", "property": "band gap", "method": {"name": "HSE06, without phonons or spin–orbit coupling, but for the values that name the coupling", "program": "dft", "known_error": "In our tests on 150 semiconductors to which it gave 1 to 4 eV, HSE06 missed the measured gap by 0.3 eV on average, and was up to about 1 eV too narrow in ionic ones."}, "notes": ["HSE06's band edges were sought on its k-mesh, at points where the ground state's bands lie at or near their edges, and where its own levels pointed to a narrower gap. So a place that symmetry doesn't fix is usually taken from those bands, and is only rough.", "Coordinates of k are in the reciprocal axes of the conventional cell."], "caution": "The crystal's structure or ground state is in some doubt; see the notes after the results.", "values": {"band_gap_eV": 1.21, "gap_type": "indirect", "valence_top_at": "Γ", "conduction_bottom_at": "L", "least_direct_gap_eV": 1.61, "least_direct_gap_at": "near k = (0.01, 0, 0.09)", "band_gap_with_spin_orbit_eV": 1.19}, "structure": {"cell": {"a": 4.139, "c": 7.444}, "sites": [["Ba", "1a", 0, 0, 0], ["Zn", "2d", "1/3", "2/3", 0.3759], ["P", "2d", "1/3", "2/3", 0.7119]], "relaxed_in": "r²SCAN", "starting_structure": "a calculated one from the Open Quantum Materials Database"}, "ground_state": {"method": "r²SCAN", "program": "dft", "energy_above_hull_meV_per_atom": 43, "band_gap_eV": 0.87, "magnetic_order": "none"}, "notes_on_the_results": {"notes": ["The gap with spin–orbit coupling is HSE06's, less the 0.02 eV that the coupling takes from the gap in r²SCAN on this structure.", "The remaining notes are on the crystal's structure and ground state.", "The crystal lies 43 meV per atom above another structure of this formula, one built by analogy with a form of BaZn₂As₂, in space group Pnma."]}, "run_times": {"this_property": ["HSE06 single point with band energies (5 atoms, 196 k-points, bands at 3 k-points): 13 s on 16 vCPUs (Intel Xeon).", "r²SCAN+SOC single point with band energies (5 atoms, 196 k-points, with a search for the band edges over many further k-points): 7 s on 16 vCPUs (AMD EPYC).", "Together these used 5.3 vCPU-minutes.", "Of these, the runs added for a study of the band edges with spin–orbit coupling (methods run: r²SCAN+SOC) used 1.9 vCPU-minutes.", "A calculation may also rest on runs that weren't added for it."]}}